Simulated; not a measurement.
{"formula": "LaAl", "space_group": "Cmcm", "property": "optical response and colour of a metal", "method": {"name": "r²SCAN", "program": "dft", "known_error": "In our tests on 21 metals, its reflectance near 633 nm missed the measured one by 4 percentage points in the median, but by 19 to 28 in copper, TiN and AuAl₂, and in an earlier test by 38 in VN."}, "notes": ["The spectrum is that of independent particles, without local fields or spin–orbit coupling. The free electrons' damping isn't calculated, but taken as 0.1 eV. The transitions between bands are smeared by 0.1 eV, and their lifetimes, which would smooth peaks and dips, are left out.", "A reflectance is a flat surface's at normal incidence, and the colour is that of its mirror reflection in daylight. They and ε are means over polarisations. The film is free-standing and has that mean ε, and the sunlight is AM1.5G. The sphere is far smaller than the wavelength, and a value for a range is a mean over photon energy.", "r²SCAN misplaces the f levels of La, so the transitions from or to them are unreliable.", "The lowest plasmon is taken as the first energy at which ε₁ rises through zero with an ε₂ under 2, or under 5 if that zero is sharp. The strongest peak of energy loss can lie far higher. Over 8 eV ε₁ often grazes zero, so the plasmon can be many eV wide, and another zero could have counted. Its energy hasn't been tested against measurement."], "values": {"unscreened_plasma_energy_of_free_electrons_eV": 2.58, "least_unscreened_plasma_energy_over_polarisations_eV": 1.99, "polarisation_of_plasmon_and_onset": "along c", "lowest_plasmon_eV": 12.07, "interband_onset_eV": null, "reflectance_percent": {"450 nm": 63, "550 nm": 63, "633 nm": 61, "650 nm": 61}, "permittivity_at_633_nm": {"ε1": -3.3, "ε2": 26}, "interband_ε2": {"0.5 eV": 56, "0.75 eV": 54, "1 eV": 52, "1.25 eV": 41, "1.5 eV": 29, "2 eV": 26, "3 eV": 12, "5 eV": 6.6}, "plasmonic_quality_−ε1/ε2_at_633_nm": 0.12, "colour_CIELAB": {"L*": 83, "a*": 0, "b*": -1, "C*": 1}, "sunlight_absorbed_by_an_opaque_piece_percent": 37, "daylight_through_a_10_nm_film_percent": 18, "width_of_hyperbolic_range_eV": 0.0, "absorption_of_a_small_sphere_in_water_um2_per_um3": {"400 to 700 nm": 14, "700 to 1350 nm": 4.0}, "mean_interband_ε2_from_800_to_2500_nm": 46}, "structure": {"cell": {"a": 9.473, "b": 7.794, "c": 5.757}, "sites": [["La", "8g", 0.1768, 0.3374, 0.25], ["Al", "4a", 0, 0, 0], ["Al", "4c", 0, 0.6991, 0.25]], "relaxed_in": "r²SCAN", "starting_structure": "a calculated one from the Materials Project"}, "ground_state": {"method": "r²SCAN", "program": "dft", "energy_above_hull_meV_per_atom": 0, "magnetic_order": "none"}, "notes_on_the_results": {"notes": ["The free electrons' plasma energy is 2.58 eV (2.0 along a, 2.6 along b and 3.0 along c). The plasmon is given for light polarised along c, where the crystal conducts best. That polarisation's ε₁ first rises through zero at 0.53 eV, but with an ε₂ of 66 that is too damped to count as a plasmon. The lowest zero that is sharp, or has little loss, is the plasmon at 12.07 eV.", "Up to 8 eV, the mean ε₂ of the transitions between bands has a local peak of 8.5 at 4.4 eV. For light polarised along c, the ε₂ of the transitions between bands is already over 1 at 0.3 eV, the lowest energy that is looked at, so no onset is given. A clear window, in which it stays under 1 just above the plasmon, is looked for only where the plasmon lies under 5 eV.", "At 633 nm, depending on the polarisation, it reflects 59% along a, 62% along b and 61% along c, a contrast of 3 points.", "Between 0.5 and 5 eV, a small sphere of it in water absorbs with its most prominent peak at 3.96 eV, where its cross-section for each volume is 63 μm² per μm³ and ε is −2.9 + 5.7i for the polarisation that absorbs most. The sphere's plasmon needs ε₁ near −3.5 and a small ε₂.", "From 1.02 eV to 1.96 eV, ε₁ is negative for one polarisation and positive for another, and that is the widest of several such stretches. But to count as hyperbolic it has to be larger in size than ε₂ in both, and no such range is 0.05 eV wide. Within that stretch it comes nearest at 1.56 eV, where ε is 7.4 + 29i along a, −13 + 26i along b and −1.8 + 31i along c."]}, "run_times": {"this_property": ["r²SCAN single point with independent-particle optics (8 atoms, 288 k-points, 107 empty bands): 18 min on 4 vCPUs (AMD EPYC)."]}}